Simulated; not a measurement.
{"material": "amorphous Si₅₈B₃₃Ti₉ oxide", "nominal_atomic_percent": {"B": 11.64, "O": 64.73, "Si": 20.46, "Ti": 3.17}, "how_its_cells_were_made": "The learned potential PET-MAD-S 1.6 cooled 6 melts of about 102 atoms (starting temperature 4200 to 4500 K) at 110 to 120 K/ps, with its pressure corrected to DFT's, to 45% of their starting temperature, and then to 300 K in a few ps. VASP, in r²SCAN+rVV10 without spin, then relaxed each glass's atoms and volume at 0 K. Springs kept the hot anions from pairing. So fast a quench leaves more disorder than a real glass has, and the composition may really crystallise or unmix.", "caution": "Some of these results are doubtful; see the notes after them.", "cell": "Number 4 of 6. One cell's values scatter about the glass's.", "atoms_in_the_cell": {"B": 12, "O": 66, "Si": 20, "Ti": 4}, "structure": {"method": "A learned potential's quench, last relaxed in r²SCAN+rVV10 by our DFT code.", "cubic_cell_side_angstrom": 11.489, "positions_angstrom": {"B": [[4.9, 5.11, 7.97], [1.92, 7.72, 6.61], [8.48, 10.58, 6.07], [10.54, 2.36, 5.69], [0.29, 2.03, 0.65], [1.17, 8.44, 4.33], [9.99, 0.35, 4.57], [8.41, 3.5, 5.1], [1.11, 10.63, 9.12], [8.21, 5.74, 4.46], [2.8, 4.74, 2.16], [9.49, 6.47, 6.28]], "O": [[2.09, 3.75, 2.25], [5.86, 5.39, 8.91], [1.47, 2.44, 8.72], [10.47, 3.23, 9.21], [3.55, 1.88, 11.37], [5.2, 4.21, 6.99], [8.19, 4.43, 4.09], [3.66, 11.21, 4.59], [11.36, 2.13, 6.74], [2.18, 0.89, 6.58], [8.1, 6.77, 3.59], [6.24, 1.55, 8.05], [7.53, 11.29, 6.69], [3.05, 10.75, 0.35], [1.13, 6.94, 7.47], [2.44, 10.44, 8.88], [10.57, 1.55, 4.57], [8.33, 5.93, 5.84], [9.94, 6.32, 7.56], [3.57, 5.83, 10.95], [10.59, 2.0, 1.34], [3.34, 0.94, 2.32], [4.53, 10.08, 2.43], [3.54, 5.82, 2.06], [2.87, 8.55, 7.09], [5.7, 6.71, 0.83], [1.76, 7.64, 5.26], [0.29, 9.44, 4.69], [2.15, 7.79, 9.83], [7.35, 5.18, 10.99], [9.04, 11.37, 0.91], [3.55, 8.17, 0.85], [11.01, 9.83, 1.81], [10.43, 7.35, 2.44], [7.07, 7.78, 10.28], [4.57, 1.73, 5.85], [10.86, 8.85, 7.45], [0.56, 3.0, 11.23], [0.66, 7.92, 0.48], [8.81, 1.22, 8.54], [9.54, 11.25, 3.46], [5.59, 3.25, 10.37], [8.32, 6.99, 0.97], [4.75, 9.02, 8.88], [0.48, 9.87, 10.07], [7.87, 3.61, 8.99], [4.24, 10.83, 7.08], [6.02, 1.03, 0.47], [8.45, 9.28, 5.76], [7.13, 10.75, 9.23], [1.36, 8.19, 2.99], [5.49, 9.74, 0.0], [10.24, 7.25, 5.42], [1.17, 1.01, 0.83], [5.46, 3.03, 1.58], [1.15, 4.89, 9.55], [7.98, 1.98, 2.04], [3.68, 5.7, 8.06], [9.76, 11.19, 5.8], [11.09, 7.43, 9.64], [9.65, 3.38, 5.69], [7.38, 2.72, 5.53], [8.76, 2.15, 10.98], [5.8, 0.81, 3.18], [0.42, 0.1, 8.43], [8.52, 9.14, 2.38]], "Si": [[4.35, 0.02, 3.17], [9.52, 10.39, 2.1], [1.01, 1.37, 7.59], [9.1, 1.52, 0.94], [2.76, 0.8, 0.82], [6.38, 1.7, 1.95], [4.1, 6.65, 0.76], [11.12, 7.34, 8.03], [8.82, 7.54, 2.37], [0.74, 8.31, 10.43], [3.64, 0.43, 6.05], [0.13, 8.33, 1.94], [9.03, 2.56, 9.43], [4.15, 9.67, 0.91], [3.57, 9.69, 8.01], [0.54, 3.4, 9.67], [5.09, 2.35, 0.1], [7.09, 6.69, 11.48], [7.42, 0.45, 8.18], [6.68, 4.33, 9.81]], "Ti": [[10.33, 9.02, 5.73], [2.55, 6.05, 9.45], [5.92, 2.6, 6.61], [6.2, 9.33, 9.91]]}}, "density": {"method": "The volume that VASP's r²SCAN+rVV10 gave after the learned potential's quench.", "known_error": "It was 4% from the measured density (root mean square) in 45 oxide glasses and dense films.", "g_per_cm3": 2.12}, "thermal_conductivity": {"method": "Calculated by the harmonic theory of Allen and Feldman, in r²SCAN+rVV10 without spin, by our plane-wave PAW DFT code. That relaxed the cell's atoms again at its volume, to 0.003 eV/Å, and found its force constants by perturbation theory, at 500 eV and Γ. They were interpolated to 4×4×4 wavevectors, with the long-ranged forces of the Born charges. A mode's diffusivity sums its couplings to the others by the heat flux, and we gave that sum's delta function a Gaussian's standard deviation of 1.6 meV, which is four spacings of the lower half of the modes. The modes have Bose–Einstein statistics, and the structure is frozen at every temperature. Anharmonicity, the long free paths of sound waves, any electrons' heat and a film's interfaces are left out.", "known_error": "It usually reads low, and it failed its check on films. For about 55 bulk oxide glasses at room temperature, it gave a median 0.8 of the measured value, and 0.65 to 1.1 for eight in ten. About a quarter of those were measured as diffusivities, which we multiplied by our own heat capacities. For 19 oxide and nitride films the median was 0.8 too, but that range was 0.5 to 1.6, and it predicted the changes between one laboratory's films no better than assuming none. In–Zn and In–Ga–Zn oxides read 0.45 to 0.75, and no oxide of Hf or Zr could be checked. Other temperatures are nearly unchecked, and the cold values can be much lower still, as Si₃N₄'s was at 100 K.", "at_300_k_w_per_m_k": 0.66, "along_x_y_and_z_at_300_k_w_per_m_k": [0.649, 0.618, 0.712], "by_temperature_w_per_m_k": {"100 K": 0.358, "150 K": 0.473, "200 K": 0.554, "250 K": 0.614, "300 K": 0.66, "400 K": 0.725, "500 K": 0.768, "600 K": 0.796}}, "dielectric_response": {"method": "Perturbation theory in r²SCAN+rVV10 by our DFT code, on a shifted 2×2×2 mesh, with the ions' part from the harmonic modes at Γ. One soft mode can dominate that part in a cell.", "known_error": "These weren't themselves checked against measurements. In 356 oxide cells both constants were a median 2% above those of a method in VASP, whose static constant erred by about 25% against measured oxides. That one was 1.6 to 1.8 times too high for five of nine films with much La or Zr, and only 0.4 to 0.6 of the four highest measured constants, those of Nb₂O₅, SrTa₂O₆, LaLuO₃ and a bismuth borate.", "electronic_dielectric_constant": 2.25, "static_dielectric_constant": 4.01, "mean_born_charges_e": {"B": 2.23, "O": -1.61, "Si": 3.25, "Ti": 3.6}}, "notes_on_the_results": {"caution": ["In this cell, as last relaxed in r²SCAN+rVV10 by our DFT code, boron has only two neighbours within 2 Å at 1 of 12 sites. The learned potential's fast quench often leaves such atoms, which a real glass needn't have. In r²SCAN+rVV10, cells with them typically have a harmonic mode at 1,800 to 2,100 cm⁻¹, which cells without them lack."]}, "run_times": ["r²SCAN+rVV10 relaxation, perturbation theory with a field and Allen–Feldman sums in our DFT code (102 atoms): 459 s on 16 vCPUs (AMD EPYC)."]}